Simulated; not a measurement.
{"formula": "CdAs2", "space_group": "I4_122", "property": "electronic permittivity and Born charges", "method": {"name": "HSE06 perturbation theory, with the ions held, on the structure from r²SCAN+rVV10", "program": "dft", "known_error": "In our tests of HSE06 on 19 crystals without moments, the electronic permittivity was typically 2% from the measured one, and at worst 35% too low."}, "notes": ["The structure's stability wasn't tested in HSE06."], "caution": "Some of these results are doubtful; see the notes after them.", "values": {"electronic_permittivity": null, "refractive_index": null, "principal_refractive_indices": null, "birefringence": null, "reflectance_below_the_gap": null, "electronic_polarisability_Å3_per_formula_unit": null, "electronic_permittivity_tensor": null, "born_charges_e": null}, "structure": {"cell": {"a": 7.98, "c": 4.693}, "sites": [["Cd", "4a", 0, 0, 0], ["As", "8f", 0.4397, 0.25, 0.125]], "relaxed_in": "r²SCAN+rVV10", "starting_structure": "a calculated one from the Materials Project"}, "measured": ["The measured birefringence is 0.3, positive, for light of 10 μm, on a single crystal (Marenkin et al., Journal of Optical Technology, 1994)."], "ground_state": {"method": "r²SCAN+rVV10", "program": "dft", "energy_above_hull_meV_per_atom": 0, "magnetic_order": "none"}, "notes_on_the_results": {"notes": ["The numbers that follow are only as calculated, and are too unsure to count as results. The response to a field didn't converge with the k-points of our usual mesh, and no finer one was run.", "Electronic permittivity ε∞, with the ions held: 9.89 in the plane of a and b and 11.95 along c, with a mean of 10.58. Well below the gap and above the vibrations, the mean gives a refractive index of 3.252, and the birefringence is 0.311, with the higher index for a field along c.", "Born charges in e, as means over directions: Cd +2.43 (principal values +0.93, +2.93 and +3.43), As −1.21 (principal values −2.26, −0.77 and −0.62).", "Where the gap without exact exchange is narrow or closed, as it is here, HSE06's electronic permittivity can be far off.", "The remaining notes are on the crystal's structure and ground state.", "At its size, the gap in r²SCAN+rVV10 is typically 20 to 40% too narrow, by our tests, and can be under half the real one."]}, "run_times": {"this_property": ["HSE06 single point (6 atoms, 48 k-points): 31 s on 16 vCPUs (AMD EPYC).", "HSE06 DFPT permittivity and Born charges with their ground state (6 atoms, 48 k-points): 8.3 min on 16 vCPUs (AMD EPYC).", "Together these used 2.4 vCPU-hours."]}}